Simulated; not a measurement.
{"material": "amorphous SiO₂/largely crystalline HfO₂ with an oxide layer of 50% Mg and 50% Sr, at 10.9×10¹⁴ cations/cm²", "family": "thinner and thicker dipole layers between amorphous silica and largely crystalline hafnia", "design": {"dopant": "Mg", "codopant": "Sr", "share": 50, "cations": 12}, "added_cations_1e14_per_cm2": {"Mg": 5.44, "Sr": 5.44}, "method": "Learned potentials made this structure. NEP89 quenched the two films, and PET-MAD relaxed them, and then, with every mass set to 25 u, melted the middle of the stack at 5000 K, held it at 3200 K for 4.5 ps, cooled it to 1400 K in 9 ps and then to 100 K, and relaxed it. r²SCAN at 500 eV (PAW, Γ point, dipole correction) then relaxed it for up to 12 steps, towards 0.12 eV/Å. Atoms tagged 0 stayed where the potentials put them, and those tagged 2 moved as one body. The undoped stacks' and crystalline oxides' values were calculated beforehand in the DFT code, with the same PAW files. A threshold shift is the vacuum step of a blank, which is the same stack with a layer of HfO₂, less this stack's. The blank's layer has as many cations as this one. What HSE06 adds to the blank is taken from a blank with eight. No cell was tested for whether bonds still join the silica to the hafnia.", "check_against_measurements": "At this dose the method failed its check. With La, Al and Y, mean shifts from the blank were 0.37 V off, where predicting no shift gives 0.29, though the three came out in the measured order. From the stack with no layer, which wasn't the check's zero, they were 0.20 V off. The measured values were interpolated or scaled from other doses, and the other elements and quantities are unchecked at this one. Measured with Mg alone, in other stacks: −0.2 V (Ritzenthaler et al., ICICDT 2015) and −0.5 V (Sato et al., VLSI Symposium 2008), both at unknown doses. Measured with Sr alone, in other stacks: the most negative of five caps of unknown dose (Kirsch et al., Applied Physics Letters, 2008), whose shifts were 0.25 to 0.6 V in size (Sivasubramani et al., VLSI Symposium 2007).", "limits": "There is no silicon channel, gate metal or fixed charge, and the layer was put at the interface by hand. The potentials have no explicit long-range electrostatics. PET-MAD's energies favour large dipoles more than r²SCAN's do, so it probably exaggerates differences between layers. The slab's free faces can set its gap. The melt's height is fixed by an assumed volume for each oxide, which the added thickness mostly repeats.", "note": "This is one small glass. Its step scatters from glass to glass by 0.6 to 1.2 V, depending on the layer, so only the mean of many is a prediction. A state's shares are as the DFT code divides it among the atoms, and another division would give other shares.", "zero_of_the_shifts": "The blank only adds HfO₂ to HfO₂, which should shift nothing, yet its vacuum step lies 0.41 ± 0.05 V from that of the stack with no layer, for an unknown cause. So the zero of these shifts is unsure by about that much, and those from the blank were mostly more negative than the measured ones.", "threshold_shift_of_all_cells_V": {"mean": -1.234, "standard_error": 0.091, "cells": 128, "mean_from_the_stack_with_no_layer": -0.824}, "r2SCAN": {"vacuum_step_hafnia_less_silica_eV": -0.277, "slab_gap_eV": 4.109, "highest_filled_state_shares": {"O": 0.95, "Si": 0.0, "Hf": 0.05, "Mg": 0.0, "Sr": 0.0}, "lowest_empty_state_shares": {"O": 0.68, "Si": 0.18, "Hf": 0.01, "Mg": 0.07, "Sr": 0.06}, "threshold_shift_V": -1.062, "largest_force_left_eV_per_angstrom": 0.076, "dopants": {"Mg": {"effective_coordination_number": 4.2, "oxygen_bond_angstrom": 2.027, "share_of_its_oxygens_on_Si": 0.81, "share_of_its_oxygens_on_Hf": 0.24}, "Sr": {"effective_coordination_number": 5.61, "oxygen_bond_angstrom": 2.531, "share_of_its_oxygens_on_Si": 0.55, "share_of_its_oxygens_on_Hf": 0.52}}, "Si_O_Si_bridges": 38, "oxygens_on_one_Si": 20, "O_O_bonds": 0}, "structure_from_the_learned_potentials": {"cell_angstrom": [10.5, 10.5, 30.0], "elements": "O O O O O O O O O O Si O O Si O Si O Si Si Si O O Si O Si Si O O O O O O O O O Si Si Si Si O O O O Si Si Si Si O O O O O O Si O Si Si Si O Si Si O O O Si O O O O O O O Hf O O Hf O O O Hf Hf O Hf O Hf Hf Hf Hf O Hf O O Hf O O O Hf Hf Hf O O O O O O O O O O O O Hf Hf O Hf Hf O O O Hf O O Hf O O O O O Hf O O O O O O Hf O O Hf O O O O Hf O O Mg Sr Sr O O O O O Mg O O Sr Mg Sr Sr Sr O Mg Mg Mg O O", "tags": "000000101001100110010111001110000001011111110011010100101011101010111111111211222211112211212122112222211112221211221211111121212122122122112222111111111111111111111111", "positions_angstrom": [[5.554, 1.892, 6.429], [6.562, 4.452, 5.92], [10.26, 9.547, 7.866], [0.335, 1.472, 8.985], [4.855, 10.169, 7.793], [3.696, 0.195, 5.452], [1.803, 4.489, 14.931], [0.95, 10.071, 5.539], [9.194, 10.441, 12.751], [6.982, 8.707, 7.894], [5.445, 3.518, 6.723], [2.893, 9.028, 11.492], [4.294, 1.95, 12.326], [2.313, 3.588, 6.356], [0.058, 5.784, 8.132], [4.674, 6.605, 10.029], [4.272, 4.768, 12.848], [0.138, 5.9, 6.517], [1.889, 1.726, 8.588], [6.36, 3.221, 16.107], [4.656, 7.613, 8.698], [2.364, 3.49, 11.488], [4.054, 8.475, 12.439], [9.683, 4.868, 12.012], [2.177, 0.62, 5.912], [10.296, 10.442, 9.194], [10.28, 7.222, 14.464], [1.909, 0.928, 12.14], [8.051, 4.008, 10.006], [8.821, 9.131, 5.835], [3.919, 3.954, 6.265], [5.776, 3.847, 8.313], [0.394, 7.495, 6.167], [2.238, 0.575, 7.521], [6.264, 9.827, 5.653], [6.393, 9.684, 11.51], [7.304, 8.705, 6.28], [2.978, 1.962, 11.403], [3.055, 4.99, 11.865], [1.907, 8.59, 15.65], [8.899, 0.254, 10.003], [9.753, 4.567, 15.208], [5.164, 9.671, 12.626], [3.51, 8.86, 15.344], [7.601, 5.665, 6.363], [6.919, 4.729, 9.117], [8.606, 0.778, 11.54], [6.634, 4.771, 15.648], [7.612, 5.646, 7.985], [6.119, 5.8, 10.112], [9.173, 5.46, 5.916], [8.918, 2.359, 11.835], [2.057, 3.175, 7.904], [10.387, 9.056, 6.323], [0.717, 9.764, 10.392], [5.102, 0.3, 6.309], [0.594, 3.797, 15.797], [5.566, 8.991, 8.659], [1.818, 5.913, 12.22], [1.512, 9.848, 11.809], [8.459, 3.918, 11.633], [7.103, 7.134, 5.826], [7.112, 4.364, 12.388], [1.957, 2.213, 5.49], [0.528, 8.644, 14.663], [1.336, 4.87, 6.006], [5.654, 9.596, 10.105], [1.028, 9.154, 13.173], [4.482, 8.21, 16.478], [3.476, 5.551, 10.275], [2.936, 1.594, 9.825], [6.962, 0.692, 11.691], [4.834, 2.962, 19.21], [6.435, 1.54, 18.905], [8.26, 6.526, 20.739], [1.3, 7.197, 23.015], [5.879, 6.627, 18.657], [8.32, 1.728, 20.767], [8.3, 5.831, 24.491], [10.05, 4.532, 24.12], [4.802, 1.948, 23.018], [4.802, 5.828, 24.487], [10.154, 5.651, 20.42], [4.706, 1.694, 20.846], [1.272, 3.072, 19.177], [8.212, 6.008, 15.337], [6.548, 9.781, 24.117], [6.553, 4.535, 24.118], [10.148, 1.602, 18.719], [6.552, 0.178, 20.341], [6.548, 8.308, 22.725], [3.167, 4.214, 18.826], [1.299, 1.946, 23.019], [3.003, 6.912, 18.818], [1.299, 8.637, 24.54], [8.298, 0.579, 24.495], [4.673, 8.275, 19.043], [10.066, 0.271, 20.36], [10.048, 9.782, 24.118], [3.051, 3.058, 22.734], [10.05, 3.058, 22.732], [8.297, 8.638, 24.537], [4.803, 3.388, 24.544], [2.888, 1.711, 18.829], [1.326, 9.659, 20.797], [10.467, 6.782, 18.844], [4.738, 7.019, 20.867], [4.796, 0.579, 24.49], [10.05, 8.308, 22.728], [3.05, 8.309, 22.728], [4.78, 4.418, 20.701], [8.299, 7.196, 23.013], [3.095, 5.568, 20.404], [2.914, 9.486, 18.735], [4.799, 7.197, 23.013], [3.051, 4.532, 24.12], [1.256, 1.708, 20.854], [1.301, 5.827, 24.488], [7.819, 7.452, 16.512], [6.373, 5.691, 20.349], [1.371, 4.46, 20.623], [7.732, 2.62, 16.782], [1.366, 8.204, 19.342], [10.436, 9.486, 18.701], [8.301, 3.389, 24.545], [8.308, 9.712, 20.452], [10.047, 5.779, 22.532], [6.798, 4.038, 19.273], [8.3, 1.946, 23.02], [4.76, 9.662, 20.551], [1.299, 3.386, 24.548], [3.042, 0.53, 22.534], [7.555, 6.909, 13.799], [3.05, 5.781, 22.534], [10.046, 0.53, 22.535], [3.004, 0.361, 20.393], [4.799, 8.636, 24.541], [6.547, 0.53, 22.534], [8.24, 2.646, 18.887], [6.286, 9.357, 18.454], [1.297, 0.578, 24.492], [6.552, 5.78, 22.53], [6.553, 3.059, 22.731], [3.048, 9.784, 24.118], [3.744, 7.996, 13.934], [9.6, 4.02, 19.484], [6.45, 8.865, 16.449], [1.17, 0.28, 17.063], [8.414, 8.051, 18.698], [3.757, 10.452, 15.098], [5.917, 2.379, 14.706], [5.046, 3.262, 17.078], [0.864, 3.876, 17.376], [4.826, 7.331, 11.532], [5.52, 0.428, 14.226], [10.109, 9.737, 15.373], [7.018, 9.932, 14.895], [8.867, 1.251, 14.871], [6.797, 6.46, 12.12], [0.671, 4.946, 10.045], [2.869, 2.302, 14.475], [3.965, 5.582, 16.853], [7.375, 8.475, 11.784], [0.462, 5.535, 13.586], [8.205, 8.828, 13.664], [5.579, 3.371, 12.976], [1.382, 6.951, 20.953], [0.616, 2.187, 15.426]]}, "structure_after_r2SCAN": {"cell_angstrom": [10.5, 10.5, 30.0], "elements": "O O O O O O O O O O Si O O Si O Si O Si Si Si O O Si O Si Si O O O O O O O O O Si Si Si Si O O O O Si Si Si Si O O O O O O Si O Si Si Si O Si Si O O O Si O O O O O O O Hf O O Hf O O O Hf Hf O Hf O Hf Hf Hf Hf O Hf O O Hf O O O Hf Hf Hf O O O O O O O O O O O O Hf Hf O Hf Hf O O O Hf O O Hf O O O O O Hf O O O O O O Hf O O Hf O O O O Hf O O Mg Sr Sr O O O O O Mg O O Sr Mg Sr Sr Sr O Mg Mg Mg O O", "tags": "000000101001100110010111001110000001011111110011010100101011101010111111111211222211112211212122112222211112221211221211111121212122122122112222111111111111111111111111", "positions_angstrom": [[5.554, 1.892, 6.429], [6.562, 4.452, 5.92], [10.26, 9.547, 7.866], [0.335, 1.472, 8.985], [4.855, 10.169, 7.793], [3.696, 0.195, 5.452], [1.751, 4.434, 14.89], [0.95, 10.071, 5.539], [9.176, 10.388, 12.667], [6.982, 8.707, 7.894], [5.445, 3.518, 6.723], [2.856, 9.033, 11.42], [4.21, 1.87, 12.332], [2.313, 3.588, 6.356], [0.058, 5.784, 8.132], [4.645, 6.575, 9.988], [4.331, 4.741, 12.734], [0.138, 5.9, 6.517], [1.889, 1.726, 8.588], [6.19, 3.155, 15.903], [4.656, 7.613, 8.698], [2.333, 3.462, 11.481], [3.99, 8.439, 12.366], [9.706, 4.828, 11.907], [2.177, 0.62, 5.912], [10.296, 10.442, 9.194], [10.227, 7.072, 14.376], [1.795, 0.882, 12.098], [8.047, 3.968, 9.958], [8.821, 9.131, 5.835], [3.919, 3.954, 6.265], [5.776, 3.847, 8.313], [0.394, 7.495, 6.167], [2.238, 0.575, 7.521], [6.264, 9.827, 5.653], [6.37, 9.651, 11.501], [7.304, 8.705, 6.28], [2.893, 1.914, 11.426], [3.064, 4.946, 11.814], [1.775, 8.534, 15.538], [8.872, 0.258, 9.947], [9.65, 4.394, 14.922], [5.116, 9.609, 12.578], [3.376, 8.798, 15.237], [7.601, 5.665, 6.363], [6.919, 4.729, 9.117], [8.576, 0.751, 11.489], [6.521, 4.684, 15.458], [7.612, 5.646, 7.985], [6.102, 5.787, 10.097], [9.173, 5.46, 5.916], [8.904, 2.323, 11.793], [2.057, 3.175, 7.904], [10.387, 9.056, 6.323], [0.678, 9.698, 10.348], [5.102, 0.3, 6.309], [0.471, 3.682, 15.609], [5.566, 8.991, 8.659], [1.851, 5.89, 12.186], [1.454, 9.803, 11.767], [8.47, 3.882, 11.579], [7.103, 7.134, 5.826], [7.122, 4.32, 12.331], [1.957, 2.213, 5.49], [0.418, 8.518, 14.537], [1.336, 4.87, 6.006], [5.638, 9.611, 10.092], [0.956, 9.021, 13.068], [4.314, 8.111, 16.364], [3.463, 5.496, 10.201], [2.912, 1.577, 9.832], [6.933, 0.666, 11.684], [4.558, 2.848, 18.957], [6.125, 1.414, 18.639], [7.951, 6.39, 20.472], [0.974, 7.067, 22.739], [5.586, 6.495, 18.389], [7.994, 1.592, 20.513], [7.974, 5.701, 24.215], [9.724, 4.402, 23.844], [4.477, 1.818, 22.742], [4.477, 5.698, 24.212], [9.853, 5.526, 20.163], [4.372, 1.579, 20.561], [0.966, 2.94, 18.944], [8.135, 5.89, 15.186], [6.222, 9.651, 23.841], [6.227, 4.405, 23.842], [9.838, 1.472, 18.453], [6.251, 0.045, 20.077], [6.223, 8.178, 22.45], [2.882, 4.075, 18.554], [0.974, 1.816, 22.744], [2.705, 6.783, 18.541], [0.973, 8.507, 24.264], [7.972, 0.449, 24.219], [4.389, 8.156, 18.777], [9.767, 0.135, 20.103], [9.722, 9.652, 23.842], [2.725, 2.928, 22.458], [9.725, 2.928, 22.456], [7.971, 8.508, 24.262], [4.478, 3.258, 24.269], [2.548, 1.565, 18.54], [1.026, 9.519, 20.525], [10.178, 6.632, 18.568], [4.426, 6.89, 20.586], [4.471, 0.449, 24.214], [9.724, 8.178, 22.452], [2.724, 8.179, 22.452], [4.476, 4.29, 20.438], [7.974, 7.066, 22.737], [2.791, 5.438, 20.133], [2.62, 9.356, 18.465], [4.473, 7.066, 22.738], [2.726, 4.402, 23.844], [0.936, 1.572, 20.586], [0.975, 5.697, 24.213], [7.68, 7.335, 16.329], [6.065, 5.563, 20.082], [1.073, 4.338, 20.36], [7.525, 2.519, 16.594], [1.066, 8.066, 19.064], [10.135, 9.359, 18.445], [7.975, 3.259, 24.269], [8.015, 9.592, 20.234], [9.722, 5.649, 22.257], [6.484, 3.912, 19.0], [7.974, 1.816, 22.744], [4.448, 9.541, 20.289], [0.974, 3.256, 24.272], [2.717, 0.4, 22.258], [7.521, 6.848, 13.688], [2.724, 5.651, 22.258], [9.72, 0.4, 22.259], [2.701, 0.226, 20.125], [4.474, 8.506, 24.265], [6.222, 0.4, 22.258], [7.954, 2.518, 18.672], [6.045, 9.23, 18.266], [0.971, 0.448, 24.216], [6.226, 5.65, 22.254], [6.227, 2.929, 22.455], [2.723, 9.654, 23.842], [3.642, 7.935, 13.843], [9.283, 3.887, 19.276], [6.3, 8.74, 16.28], [0.954, 0.171, 16.886], [8.147, 7.925, 18.524], [3.675, 10.373, 15.002], [5.833, 2.289, 14.517], [4.779, 3.157, 16.746], [0.523, 3.812, 17.196], [4.77, 7.298, 11.477], [5.441, 0.358, 14.127], [9.91, 9.576, 15.175], [6.927, 9.867, 14.798], [8.773, 1.207, 14.754], [6.704, 6.404, 12.065], [0.712, 4.953, 10.021], [3.028, 2.309, 14.665], [3.653, 5.505, 16.606], [7.341, 8.434, 11.743], [0.43, 5.441, 13.473], [8.182, 8.773, 13.659], [5.575, 3.276, 12.807], [1.074, 6.826, 20.673], [0.6, 2.082, 15.253]]}, "run_times": ["melt and quench of 2 cells with the learned potential PET-MAD, 64 runs (168 atoms): 3,238 to 5,884 s each on 4 vCPUs (AMD EPYC, Intel Xeon).", "r²SCAN relaxation, 128 runs (168 atoms): 125 to 979 s each on 16 vCPUs (AMD EPYC, Intel Xeon).", "HSE06 single point, 4 runs (168 atoms): 448 to 914 s each on 16 vCPUs (AMD EPYC, Intel Xeon)."]}